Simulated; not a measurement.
{"formula": "Fr2Te", "space_group": "Fm-3m", "property": "spin–orbit splittings at the band edges", "method": {"name": "r²SCAN with spin–orbit coupling", "program": "dft", "known_error": "In our tests on 11 semiconductors with no atom heavier than tellurium, r²SCAN's split-off energies were typically 5% under the measured ones (in Carrier and Wei, arXiv:cond-mat/0403409), while its gaps are usually too narrow, and its spin splittings have had only one test against measurement (Sakano et al., arXiv:1205.3005)."}, "notes": ["The bands, and so the gap, were made self-consistent with spin–orbit coupling, with no atom moved.", "The crystal has an inversion, which with time reversal keeps every level twofold, so no band's spins are split.", "The remaining notes are on the crystal's structure and ground state.", "Nearly all the compounds of Fr from which the hull is built are copies of like elements' compounds, so a missing competing phase is likelier than usual.", "The gap in r²SCAN+rVV10 is typically 20 to 30% too narrow, by our tests."], "caution": "The crystal's structure or ground state is in some doubt; see the notes after the results.", "structure": {"cell": {"a": 9}, "sites": [["Fr", "8c", 0.25, 0.25, 0.25], ["Te", "4a", 0, 0, 0]], "relaxed_in": "r²SCAN+rVV10", "starting_structure": "a guess, made by putting other elements into another crystal's structure, with its cell estimated from like compounds, by learned potentials and a fit to DFT's volumes"}, "values": {"r²SCAN_gap_without_the_coupling_eV": 1.76, "r²SCAN_gap_with_the_coupling_eV": 1.67, "valence_top_at": "X", "conduction_bottom_at": "Γ", "valence_spin_splitting_meV": 0, "valence_spin_splitting_coefficient_α_eV_Å": 0, "conduction_spin_splitting_meV": 0, "conduction_spin_splitting_coefficient_α_eV_Å": 0}, "ground_state": {"method": "r²SCAN+rVV10", "program": "dft", "energy_above_hull_meV_per_atom": 24, "magnetic_order": "none"}, "notes_on_the_results": {"notes": ["Without the coupling, neither edge is a threefold level that lies clear of the other bands, so no split-off energy is given.", "The remaining notes are on the crystal's structure and ground state.", "The crystal lies 24 meV per atom above another structure of this formula, one built by analogy with a form of Cs₂Se, in space group Pnma."]}, "run_times": {"this_property": ["r²SCAN single point, 2 runs (3 atoms): 4 s (4×4×4 k-mesh) and 5 s (6×6×6 k-mesh) on 4 vCPUs (AMD EPYC).", "r²SCAN single point with band energies, 2 runs (3 atoms, 4×4×4 k-mesh): 4 s (bands at 11 k-points) and 5 s (bands at 32 k-points) on 4 vCPUs (AMD EPYC).", "r²SCAN+SOC single point with band energies (3 atoms, 4×4×4 k-mesh, with a search for the band edges over many further k-points): 16 s on 16 vCPUs (AMD EPYC).", "Together these used 5.5 vCPU-minutes."]}}